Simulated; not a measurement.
{"formula": "CaRh2GaGe", "space_group": "I4mm", "property": "relaxed structure and formation energy", "method": {"name": "r²SCAN", "program": "dft", "known_error": "On alloys and other crystals with few anions or none in our tests, it missed measured formation enthalpies by 0.05 eV per atom and volumes by 1.5% on average. Its competing phases and elements may have used any of our builds. Put on one zero, their energies agreed within 0.13 meV per atom in nine of ten, but about one magnetic run in fifty ended in another state."}, "notes": ["A learned potential took the relaxation's first steps, and DFT finished it. No distortion of lower symmetry was looked for, except any that an order of spins or orbitals brings, so the crystal may be unstable against one.", "The hull is built from a list of measured and predicted phases of these elements, in the same method. Most of those were relaxed by a learned potential and then loosely by DFT, which in a few left the potential's cell as it was.", "In our tests the cohesive energies of 22 transition metals missed by 0.4 eV per atom on average, and a compound carries its elements' errors in proportion.", "The states at the Fermi level are averaged over about 0.1 eV.", "The formation energy is relative to fcc Ca, fcc Rh, α-Ga and diamond Ge.", "Our list of phases has no other structure of this formula, so none was compared."], "structure": {"cell": {"a": 4.192, "c": 10.239}, "sites": [["Ca", "2a", 0, 0, 0], ["Rh", "4b", 0, 0.5, 0.2467], ["Ga", "2a", 0, 0, 0.3718], ["Ge", "2a", 0, 0, 0.6286]], "relaxed_in": "r²SCAN", "before_relaxation": {"source": "a calculated one from the Open Quantum Materials Database", "space_group": "I4mm", "cell": {"a": 4.245, "c": 10.278}, "sites": [["Ca", "2a", 0, 0, 0], ["Rh", "4b", 0, 0.5, 0.2474], ["Ga", "2a", 0, 0, 0.3727], ["Ge", "2a", 0, 0, 0.6292]]}}, "values": {"formation_energy_eV_per_atom": -0.83, "energy_above_hull_meV_per_atom": 0, "cohesive_energy_eV_per_atom": 4.77, "band_gap_eV": 0.0, "states_at_fermi_level_per_eV_per_atom": 0.39, "unenhanced_sommerfeld_coefficient_mJ_per_K2_per_mol_of_atoms": 0.91, "density_g_per_cm3": 7.17, "volume_Å3_per_atom": 17.99, "magnetic_order": "none", "dimensions_of_bonding": 3, "is_polar": true, "nearest_neighbours_Å": {"Rh–Ge": 2.42, "Rh–Ga": 2.46, "Ca–Ga": 3.24}, "neighbours": {"Ca": "4 Ga at 3.24 Å, 4 Ge at 3.24 Å and 8 Rh (4 at 3.28 and 4 at 3.33 Å) [1 more Ge at 3.80 Å]", "Rh": "2 Ge at 2.42 Å, 2 Ga at 2.46 Å, 4 Rh at 2.96 Å and 4 Ca (2 at 3.28 and 2 at 3.33 Å)", "Ga": "4 Rh at 2.46 Å, 1 Ge at 2.63 Å and 4 Ca at 3.24 Å", "Ge": "4 Rh at 2.42 Å, 1 Ga at 2.63 Å and 4 Ca at 3.24 Å [1 more Ca at 3.80 Å]"}, "lowest_mixture_of_other_formulas": [{"formula": "CaRh2Ga2", "space_group": "I4/mmm", "share_of_atoms": 0.5, "formation_energy_eV_per_atom": -0.777, "structure_is_from": "OQMD"}, {"formula": "CaRh2Ge2", "space_group": "I4/mmm", "share_of_atoms": 0.5, "formation_energy_eV_per_atom": -0.867, "structure_is_from": "the Materials Project"}], "energy_above_that_mixture_meV_per_atom": -9}, "notes_on_the_results": {"notes": ["The relaxed crystal is itself among the listed phases, one from OQMD.", "No lower state came from starting with parallel spins."]}, "run_times": {"relaxation_and_ground_state": ["The learned potential PET-MAD, first guess at the structure, which DFT may not use (5 atoms): 16 s on 4 vCPUs (AMD EPYC).", "r²SCAN single point, 5 runs (5 atoms): from 8 s (400 k-points, light settings) to 16 s (972 k-points) on 4 vCPUs (AMD EPYC), summing to 59 s.", "r²SCAN relaxation (5 atoms, 400 k-points, 4 steps): 14 s on 4 vCPUs (AMD EPYC).", "r²SCAN single point with band energies (5 atoms, 512 k-points, bands at 210 k-points): 22 s on 4 vCPUs (AMD EPYC).", "Together these used 7.4 vCPU-minutes."]}}